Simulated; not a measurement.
{"material": "amorphous Al₀.₅Si₀.₅N₁.₁₇ on Si", "family": "amorphous insulators on silicon, germanium and other cubic channels", "design": {"channel": "Si", "host": "Al", "guest": "Si", "share": 0.5, "nitrogen": 1}, "what": "one periodic stack of amorphous Al₀.₅Si₀.₅N₁.₁₇ and Si(001), with two interfaces", "formula": "Al37N97Si125", "method": "A stack is periodic, with two abrupt interfaces on Si(001), and has no native oxide, interlayer, hydrogen or fixed charge. The insulator has just enough extra anions to take the electrons of the faces' cut bonds. The insulator was melted and quenched between the faces by the learned potential PET-MAD, with every mass set to 25 u, under restraints that keep the channel whole, its back bonds free of anions, the anions apart and the film unpolarised. Then r²SCAN relaxed it for up to about eight steps at one k-point, with the channel's inner planes held, and lined up the two sides by the potentials at their atoms. The insulator's edges are medians over 5 cells of the glass alone, which PET-MAD quenched and r²SCAN relaxed. They are from PBE0 with 1/ε∞ of exact exchange, in one snapshot of PET-MAD's zero-point and 300 K vibrations. The channel's edges are HSE06's at r²SCAN's lattice, with the valence edge raised as spin–orbit coupling raises r²SCAN's. The code is our DFT code, but for the channel's lattice and spin–orbit shift and the glass's ε∞, which are VASP's.", "check_against_measurements": {"summary": "This method failed its check, against internal photoemission from one group on 12 channels and photoemission from seven groups on silicon. Between channels, a change in the insulator's conduction edge over the channel's valence edge was 0.68 eV off (root mean square), where 0.5 was allowed and predicting no change gives 0.70. A change of insulator was 0.69 eV off for electrons, against 0.64, and 0.87 for holes, against 0.92. Without silica, both were about twice as far off as predicting no change. Against internal photoemission, the conduction edges of insulators other than silica lay 0.5 eV too low on silicon, on average, and 0.5 eV too high on germanium. Barriers for holes were 0.7 eV too high on average, and Al₂O₃'s and HfO₂'s on silicon 0.9 to 2.3 eV too high. Nine of the alloy channels weren't compared, SiGe among them. The channel's gap, which the barrier for electrons subtracts, is unchecked, as are the density, the permittivity and the bonds.", "properties": {}}, "caveats": ["The potential feels no long-range field, and it sets where the ions near the interface end up, and so the interface's dipole. Melting eight pairs again in r²SCAN moved their mean barriers by up to 0.7 eV, and the standard errors leave that out.", "A stack has a gap if r²SCAN gives it over 0.3 eV at its one k-point. The others are averaged in, and the mean is unsound if they are the majority.", "By our own rule, a cell is partly crystallised if its cations' strongest Bragg peak is over half a perfect crystal's. Glassy ones have 0.15 to 0.4 of it, and some lie between.", "The hybrid's gaps of these glasses can miss those of real films by about 2 eV either way. Silica's is 9.9 eV against a measured 8.9 (Afanas'ev and Stesmans, 2000)."], "against_photoemission": "This very pair wasn't compared. In the check's AlN on Si, the insulator's conduction edge over the channel's valence edge is 1.70 eV below one group's measured value, and the barrier for holes is 0.53 eV below what follows from that group's gap of the insulator. This design may miss by another amount.", "this_stack": {"electron_barrier_ev": null, "hole_barrier_ev": null, "r2scan_gap_at_one_k_point_ev": 0.036}, "mean_of_all_stacks": {"electron_barrier_ev": null, "hole_barrier_ev": null, "percent_with_a_gap": 30.0}, "partly_crystallised": false, "strongest_bragg_peak_of_the_cations": 0.206, "mean_atom_of_the_channel_faces": {"bonds_to_insulator_anions": 1.812, "bonds_to_insulator_cations": 0.312, "bonds_along_the_face": 0.0, "share_with_under_four_bonds": 0.125}, "largest_force_left_ev_angstrom": 0.107, "quench_ps": 13.8, "structure_from_learned_potential": {"lattice_angstrom": [[10.88, 0.0, 0.0], [0.0, 10.88, 0.0], [0.0, 0.0, 32.937]], "sites_fractional": [["Si", 0.9741, 0.9863, 0.4133], ["Si", 0.2497, 0.2605, 0.4035], ["Si", 0.016, 0.5134, 0.4162], ["Si", 0.225, 0.7198, 0.4184], ["Si", 0.5298, 0.0309, 0.4141], ["Si", 0.7445, 0.2247, 0.4184], ["Si", 0.4747, 0.463, 0.4082], ["Si", 0.7542, 0.7776, 0.4213], ["Si", 0.1137, 0.3816, 0.3668], ["Si", 0.3758, 0.1184, 0.3699], ["Si", 0.1215, 0.8682, 0.3756], ["Si", 0.3729, 0.6253, 0.3729], ["Si", 0.637, 0.3686, 0.3723], ["Si", 0.87, 0.1223, 0.3702], ["Si", 0.6286, 0.8804, 0.3724], ["Si", 0.8674, 0.6295, 0.3783], ["Si", 0.9944, 0.2479, 0.3293], ["Si", 0.2459, 0.993, 0.3317], ["Si", 0.9957, 0.7468, 0.333], ["Si", 0.2501, 0.5034, 0.3296], ["Si", 0.5033, 0.2482, 0.3307], ["Si", 0.7487, 0.9984, 0.3289], ["Si", 0.4993, 0.7525, 0.3323], ["Si", 0.7523, 0.5041, 0.3322], ["Si", 0.125, 0.125, 0.289], ["Si", 0.375, 0.375, 0.289], ["Si", 0.125, 0.625, 0.289], ["Si", 0.375, 0.875, 0.289], ["Si", 0.625, 0.125, 0.289], ["Si", 0.875, 0.375, 0.289], ["Si", 0.625, 0.625, 0.289], ["Si", 0.875, 0.875, 0.289], ["Si", 0.0, 0.0, 0.2477], ["Si", 0.25, 0.25, 0.2477], ["Si", 0.0, 0.5, 0.2477], ["Si", 0.25, 0.75, 0.2477], ["Si", 0.5, 0.0, 0.2477], ["Si", 0.75, 0.25, 0.2477], ["Si", 0.5, 0.5, 0.2477], ["Si", 0.75, 0.75, 0.2477], ["Si", 0.125, 0.375, 0.2064], ["Si", 0.375, 0.125, 0.2064], ["Si", 0.125, 0.875, 0.2064], ["Si", 0.375, 0.625, 0.2064], ["Si", 0.625, 0.375, 0.2064], ["Si", 0.875, 0.125, 0.2064], ["Si", 0.625, 0.875, 0.2064], ["Si", 0.875, 0.625, 0.2064], ["Si", 0.0, 0.25, 0.1652], ["Si", 0.25, 0.0, 0.1652], ["Si", 0.0, 0.75, 0.1652], ["Si", 0.25, 0.5, 0.1652], ["Si", 0.5, 0.25, 0.1652], ["Si", 0.75, 0.0, 0.1652], ["Si", 0.5, 0.75, 0.1652], ["Si", 0.75, 0.5, 0.1652], ["Si", 0.125, 0.125, 0.1239], ["Si", 0.375, 0.375, 0.1239], ["Si", 0.125, 0.625, 0.1239], ["Si", 0.375, 0.875, 0.1239], ["Si", 0.625, 0.125, 0.1239], ["Si", 0.875, 0.375, 0.1239], ["Si", 0.625, 0.625, 0.1239], ["Si", 0.875, 0.875, 0.1239], ["Si", 0.9896, 0.0027, 0.0794], ["Si", 0.2514, 0.254, 0.0836], ["Si", 0.0065, 0.4914, 0.0848], ["Si", 0.2551, 0.7546, 0.082], ["Si", 0.4925, 0.0062, 0.0824], ["Si", 0.7432, 0.2577, 0.0793], ["Si", 0.4998, 0.5008, 0.0779], ["Si", 0.7557, 0.7473, 0.0818], ["Si", 0.1393, 0.3855, 0.0416], ["Si", 0.3689, 0.135, 0.0402], ["Si", 0.124, 0.8733, 0.0413], ["Si", 0.3915, 0.6478, 0.0367], ["Si", 0.6212, 0.3763, 0.0316], ["Si", 0.8592, 0.1332, 0.0357], ["Si", 0.6253, 0.8828, 0.0453], ["Si", 0.8861, 0.6099, 0.0433], ["Si", 0.0257, 0.242, 0.0028], ["Si", 0.2209, 0.0244, 0.0005], ["Si", 0.0439, 0.7014, 0.0027], ["Si", 0.2314, 0.5535, 0.9997], ["Si", 0.5009, 0.2271, 0.988], ["Si", 0.7047, 0.0135, 0.9946], ["Si", 0.5502, 0.7582, 0.9919], ["Si", 0.7459, 0.5272, 0.9932], ["N", 0.9147, 0.4958, 0.7915], ["N", 0.4957, 0.3046, 0.8359], ["N", 0.4695, 0.6228, 0.7354], ["Al", 0.106, 0.5211, 0.5841], ["Si", 0.9115, 0.7643, 0.7481], ["N", 0.7263, 0.5057, 0.5145], ["N", 0.8568, 0.8909, 0.7269], ["Si", 0.1999, 0.8768, 0.4985], ["N", 0.1751, 0.4906, 0.814], ["N", 0.6629, 0.2152, 0.7608], ["Al", 0.1182, 0.5251, 0.4878], ["Al", 0.4489, 0.9435, 0.7802], ["Al", 0.6966, 0.5681, 0.9056], ["N", 0.9665, 0.2161, 0.7563], ["Al", 0.0198, 0.2672, 0.4638], ["Al", 0.5657, 0.1142, 0.7257], ["N", 0.2566, 0.6602, 0.8749], ["N", 0.4865, 0.8245, 0.6706], ["Al", 0.3506, 0.2241, 0.9017], ["N", 0.5071, 0.9837, 0.4634], ["N", 0.5195, 0.4844, 0.4567], ["Al", 0.5233, 0.7619, 0.5612], ["N", 0.3051, 0.9701, 0.9616], ["N", 0.7793, 0.5874, 0.8516], ["Al", 0.9042, 0.2913, 0.5978], ["N", 0.5406, 0.5014, 0.902], ["N", 0.9302, 0.3713, 0.8703], ["N", 0.0648, 0.3592, 0.6039], ["N", 0.6147, 0.0753, 0.6746], ["N", 0.5224, 0.8401, 0.9469], ["N", 0.7428, 0.0434, 0.5913], ["N", 0.9488, 0.1242, 0.9039], ["N", 0.4474, 0.5782, 0.6529], ["N", 0.3674, 0.3923, 0.7608], ["Si", 0.2601, 0.0543, 0.7197], ["Al", 0.3849, 0.2299, 0.7955], ["Si", 0.6706, 0.3667, 0.7432], ["Al", 0.6658, 0.3702, 0.5398], ["Al", 0.6142, 0.2007, 0.8185], ["N", 0.9032, 0.8485, 0.5765], ["N", 0.9976, 0.6602, 0.8577], ["Si", 0.2653, 0.5201, 0.8542], ["Si", 0.7632, 0.9917, 0.842], ["N", 0.8766, 0.0418, 0.5168], ["Al", 0.0267, 0.7377, 0.5422], ["N", 0.4695, 0.0903, 0.568], ["N", 0.8159, 0.3932, 0.7227], ["N", 0.199, 0.1576, 0.904], ["Si", 0.808, 0.1873, 0.5084], ["Si", 0.088, 0.1458, 0.7878], ["N", 0.0041, 0.8792, 0.6542], ["N", 0.2883, 0.5066, 0.5873], ["N", 0.7765, 0.1667, 0.8383], ["Si", 0.5422, 0.545, 0.6946], ["Al", 0.202, 0.2603, 0.6357], ["Al", 0.441, 0.7835, 0.7213], ["Si", 0.1719, 0.856, 0.767], ["N", 0.4229, 0.5593, 0.8241], ["Si", 0.7393, 0.689, 0.6449], ["N", 0.5624, 0.3858, 0.7032], ["N", 0.3481, 0.3713, 0.4195], ["N", 0.043, 0.8475, 0.4984], ["Al", 0.3594, 0.7271, 0.8346], ["Al", 0.7295, 0.8629, 0.5907], ["Si", 0.3936, 0.5101, 0.5477], ["N", 0.0591, 0.7355, 0.7526], ["N", 0.9585, 0.7311, 0.9623], ["N", 0.7743, 0.3068, 0.6322], ["N", 0.8745, 0.8876, 0.8556], ["N", 0.2882, 0.7813, 0.4626], ["N", 0.9956, 0.1151, 0.5922], ["N", 0.1635, 0.19, 0.44], ["N", 0.6634, 0.736, 0.4612], ["Si", 0.0725, 0.1766, 0.9325], ["Si", 0.2091, 0.3871, 0.7756], ["N", 0.9886, 0.4363, 0.4622], ["N", 0.3251, 0.5265, 0.9616], ["Al", 0.7469, 0.1426, 0.6452], ["N", 0.7781, 0.7259, 0.7716], ["N", 0.2894, 0.5192, 0.5031], ["N", 0.6838, 0.582, 0.6771], ["N", 0.6503, 0.1757, 0.5201], ["Si", 0.8122, 0.7667, 0.9592], ["Si", 0.3486, 0.4781, 0.6333], ["N", 0.7574, 0.7324, 0.9097], ["Si", 0.4929, 0.9842, 0.8539], ["N", 0.2058, 0.7849, 0.8109], ["N", 0.3896, 0.7602, 0.5952], ["Al", 0.005, 0.9898, 0.871], ["Al", 0.0109, 0.1229, 0.7083], ["N", 0.8476, 0.3068, 0.5424], ["Al", 0.9078, 0.3903, 0.9265], ["N", 0.6017, 0.1685, 0.4288], ["Al", 0.7513, 0.5729, 0.7954], ["N", 0.4373, 0.2926, 0.9455], ["Si", 0.9405, 0.9492, 0.4793], ["N", 0.495, 0.3926, 0.5533], ["N", 0.3911, 0.1478, 0.7281], ["Al", 0.3042, 0.0402, 0.5686], ["Si", 0.6053, 0.9221, 0.6789], ["Si", 0.4546, 0.9824, 0.9477], ["N", 0.8805, 0.0858, 0.6764], ["N", 0.8447, 0.2251, 0.4593], ["N", 0.4795, 0.0845, 0.8099], ["Si", 0.8741, 0.9303, 0.677], ["N", 0.1259, 0.61, 0.4365], ["N", 0.6393, 0.9719, 0.8715], ["Si", 0.9762, 0.7631, 0.6204], ["Al", 0.2449, 0.993, 0.9083], ["Si", 0.2388, 0.7908, 0.5873], ["N", 0.2601, 0.2016, 0.5852], ["N", 0.7484, 0.9894, 0.7909], ["N", 0.3756, 0.2351, 0.4965], ["Si", 0.2264, 0.1656, 0.4889], ["Si", 0.3283, 0.6805, 0.5013], ["N", 0.2449, 0.0209, 0.5106], ["N", 0.0048, 0.1112, 0.8284], ["N", 0.4591, 0.8538, 0.8265], ["Si", 0.1376, 0.7524, 0.8598], ["Al", 0.3843, 0.3951, 0.4736], ["Si", 0.948, 0.3832, 0.751], ["Al", 0.6643, 0.878, 0.9165], ["N", 0.6866, 0.6753, 0.9836], ["Si", 0.4691, 0.5151, 0.7751], ["N", 0.3131, 0.3593, 0.6621], ["Al", 0.1054, 0.231, 0.5648], ["N", 0.1088, 0.2496, 0.5111], ["N", 0.2133, 0.2368, 0.7915], ["N", 0.7687, 0.9192, 0.9596], ["N", 0.7396, 0.8564, 0.6573], ["N", 0.1331, 0.8905, 0.8839], ["N", 0.2364, 0.7644, 0.5346], ["N", 0.1633, 0.1157, 0.6772], ["N", 0.4143, 0.0358, 0.8962], ["Si", 0.8957, 0.0141, 0.5689], ["Al", 0.6036, 0.8719, 0.4861], ["Al", 0.887, 0.4638, 0.5131], ["N", 0.5795, 0.9082, 0.7372], ["Al", 0.8189, 0.1416, 0.7808], ["N", 0.2101, 0.9375, 0.5993], ["Si", 0.4815, 0.7223, 0.6329], ["N", 0.8544, 0.8927, 0.4374], ["Si", 0.7253, 0.875, 0.7587], ["Al", 0.5237, 0.1479, 0.4807], ["N", 0.1274, 0.0207, 0.7537], ["Si", 0.9242, 0.5112, 0.8452], ["Al", 0.4062, 0.2449, 0.5563], ["N", 0.566, 0.0826, 0.9732], ["Si", 0.9181, 0.2098, 0.8613], ["N", 0.7846, 0.4793, 0.9449], ["Si", 0.8559, 0.7339, 0.868], ["Si", 0.4118, 0.4456, 0.9313], ["N", 0.6206, 0.8936, 0.5419], ["Si", 0.614, 0.056, 0.5569], ["N", 0.8799, 0.649, 0.6315], ["N", 0.3145, 0.8947, 0.7403], ["Si", 0.4778, 0.4423, 0.8587], ["N", 0.3319, 0.407, 0.8835], ["N", 0.0161, 0.31, 0.9555], ["N", 0.1028, 0.1151, 0.9819], ["N", 0.095, 0.436, 0.7425], ["Al", 0.7583, 0.425, 0.6705], ["Al", 0.3992, 0.3185, 0.709], ["N", 0.1071, 0.6999, 0.5981], ["Al", 0.0932, 0.0101, 0.6311], ["N", 0.6257, 0.7221, 0.6062], ["Al", 0.0734, 0.5775, 0.7785], ["Al", 0.6143, 0.5891, 0.4854], ["N", 0.4731, 0.6473, 0.5235], ["N", 0.6251, 0.4735, 0.7786], ["N", 0.0214, 0.5634, 0.534]]}, "structure_after_r2scan": {"lattice_angstrom": [[10.88, 0.0, 0.0], [0.0, 10.88, 0.0], [0.0, 0.0, 32.937]], "sites_fractional": [["Si", 0.9776, 0.9794, 0.4141], ["Si", 0.2545, 0.2555, 0.4043], ["Si", 0.0203, 0.5061, 0.4173], ["Si", 0.2284, 0.7143, 0.4192], ["Si", 0.534, 0.0255, 0.4152], ["Si", 0.7487, 0.2206, 0.4195], ["Si", 0.4786, 0.4592, 0.4094], ["Si", 0.7586, 0.772, 0.4227], ["Si", 0.1167, 0.3774, 0.3672], ["Si", 0.3805, 0.1134, 0.3702], ["Si", 0.1253, 0.8646, 0.376], ["Si", 0.3754, 0.6228, 0.3734], ["Si", 0.64, 0.3666, 0.3726], ["Si", 0.8744, 0.1194, 0.371], ["Si", 0.6312, 0.8754, 0.3732], ["Si", 0.8707, 0.6245, 0.3789], ["Si", 0.9953, 0.2469, 0.3294], ["Si", 0.2468, 0.9927, 0.3318], ["Si", 0.9968, 0.7457, 0.3335], ["Si", 0.2504, 0.5026, 0.3302], ["Si", 0.5039, 0.2476, 0.3314], ["Si", 0.7487, 0.9982, 0.33], ["Si", 0.5, 0.7511, 0.3323], ["Si", 0.7525, 0.5026, 0.3322], ["Si", 0.125, 0.125, 0.289], ["Si", 0.375, 0.375, 0.289], ["Si", 0.125, 0.625, 0.289], ["Si", 0.375, 0.875, 0.289], ["Si", 0.625, 0.125, 0.289], ["Si", 0.875, 0.375, 0.289], ["Si", 0.625, 0.625, 0.289], ["Si", 0.875, 0.875, 0.289], ["Si", 0.0, 0.0, 0.2477], ["Si", 0.25, 0.25, 0.2477], ["Si", 0.0, 0.5, 0.2477], ["Si", 0.25, 0.75, 0.2477], ["Si", 0.5, 0.0, 0.2477], ["Si", 0.75, 0.25, 0.2477], ["Si", 0.5, 0.5, 0.2477], ["Si", 0.75, 0.75, 0.2477], ["Si", 0.125, 0.375, 0.2064], ["Si", 0.375, 0.125, 0.2064], ["Si", 0.125, 0.875, 0.2064], ["Si", 0.375, 0.625, 0.2064], ["Si", 0.625, 0.375, 0.2064], ["Si", 0.875, 0.125, 0.2064], ["Si", 0.625, 0.875, 0.2064], ["Si", 0.875, 0.625, 0.2064], ["Si", 0.0, 0.25, 0.1652], ["Si", 0.25, 0.0, 0.1652], ["Si", 0.0, 0.75, 0.1652], ["Si", 0.25, 0.5, 0.1652], ["Si", 0.5, 0.25, 0.1652], ["Si", 0.75, 0.0, 0.1652], ["Si", 0.5, 0.75, 0.1652], ["Si", 0.75, 0.5, 0.1652], ["Si", 0.125, 0.125, 0.1239], ["Si", 0.375, 0.375, 0.1239], ["Si", 0.125, 0.625, 0.1239], ["Si", 0.375, 0.875, 0.1239], ["Si", 0.625, 0.125, 0.1239], ["Si", 0.875, 0.375, 0.1239], ["Si", 0.625, 0.625, 0.1239], ["Si", 0.875, 0.875, 0.1239], ["Si", 0.9886, 0.003, 0.08], ["Si", 0.2502, 0.2543, 0.084], ["Si", 0.0063, 0.4922, 0.0851], ["Si", 0.2534, 0.7552, 0.0822], ["Si", 0.4917, 0.0059, 0.083], ["Si", 0.7418, 0.2576, 0.0799], ["Si", 0.4982, 0.5015, 0.0785], ["Si", 0.7551, 0.7475, 0.0824], ["Si", 0.1384, 0.3858, 0.042], ["Si", 0.3675, 0.1344, 0.0413], ["Si", 0.1215, 0.8726, 0.0418], ["Si", 0.3921, 0.65, 0.0378], ["Si", 0.6183, 0.3763, 0.0324], ["Si", 0.8576, 0.1324, 0.0365], ["Si", 0.6239, 0.8819, 0.0462], ["Si", 0.8838, 0.6098, 0.044], ["Si", 0.0234, 0.2418, 0.0047], ["Si", 0.2196, 0.0244, 0.0024], ["Si", 0.0429, 0.7023, 0.0037], ["Si", 0.2315, 0.5503, 0.0007], ["Si", 0.4977, 0.2253, 0.99], ["Si", 0.7036, 0.0129, 0.9958], ["Si", 0.5477, 0.7574, 0.993], ["Si", 0.7432, 0.5258, 0.9948], ["N", 0.9142, 0.4903, 0.793], ["N", 0.4965, 0.3029, 0.8356], ["N", 0.4693, 0.6169, 0.7361], ["Al", 0.1111, 0.5122, 0.5845], ["Si", 0.9137, 0.7592, 0.7504], ["N", 0.7308, 0.4983, 0.5163], ["N", 0.8596, 0.884, 0.7284], ["Si", 0.2045, 0.8684, 0.5001], ["N", 0.1752, 0.4876, 0.8143], ["N", 0.663, 0.2114, 0.7618], ["Al", 0.1225, 0.5186, 0.4884], ["Al", 0.4522, 0.9384, 0.7814], ["Al", 0.6941, 0.5656, 0.907], ["N", 0.966, 0.2113, 0.7579], ["Al", 0.0253, 0.2577, 0.4647], ["Al", 0.5654, 0.1113, 0.7265], ["N", 0.2559, 0.657, 0.8756], ["N", 0.4911, 0.8163, 0.6719], ["Al", 0.3462, 0.2193, 0.9042], ["N", 0.5097, 0.9776, 0.4646], ["N", 0.5233, 0.4784, 0.458], ["Al", 0.5266, 0.7546, 0.5621], ["N", 0.305, 0.9718, 0.9634], ["N", 0.7791, 0.5844, 0.8532], ["Al", 0.9083, 0.2841, 0.599], ["N", 0.5388, 0.498, 0.9027], ["N", 0.9295, 0.3689, 0.8719], ["N", 0.0693, 0.3503, 0.6051], ["N", 0.6176, 0.0684, 0.6764], ["N", 0.5214, 0.8405, 0.9482], ["N", 0.746, 0.035, 0.5928], ["N", 0.9454, 0.1222, 0.9056], ["N", 0.4505, 0.5711, 0.6536], ["N", 0.367, 0.388, 0.762], ["Si", 0.2614, 0.0505, 0.7211], ["Al", 0.3848, 0.2267, 0.7969], ["Si", 0.6705, 0.3629, 0.7441], ["Al", 0.6698, 0.3622, 0.5411], ["Al", 0.6141, 0.1975, 0.8195], ["N", 0.906, 0.8399, 0.578], ["N", 0.9969, 0.6575, 0.8598], ["Si", 0.2671, 0.5184, 0.8542], ["Si", 0.7631, 0.9893, 0.8432], ["N", 0.8795, 0.0345, 0.5185], ["Al", 0.029, 0.7293, 0.5433], ["N", 0.474, 0.0819, 0.5701], ["N", 0.8162, 0.39, 0.724], ["N", 0.1949, 0.1546, 0.906], ["Si", 0.8123, 0.1797, 0.5097], ["Si", 0.0869, 0.1416, 0.7894], ["N", 0.0071, 0.8717, 0.6555], ["N", 0.2917, 0.499, 0.588], ["N", 0.777, 0.1635, 0.8388], ["Si", 0.5438, 0.5388, 0.6954], ["Al", 0.2046, 0.2557, 0.6359], ["Al", 0.4422, 0.7782, 0.7223], ["Si", 0.1733, 0.8531, 0.769], ["N", 0.4207, 0.5558, 0.8249], ["Si", 0.7421, 0.6831, 0.6465], ["N", 0.5618, 0.3805, 0.7048], ["N", 0.3543, 0.3654, 0.4197], ["N", 0.0473, 0.8424, 0.5013], ["Al", 0.3588, 0.7263, 0.8362], ["Al", 0.7322, 0.8549, 0.5908], ["Si", 0.3986, 0.5024, 0.5486], ["N", 0.0618, 0.7299, 0.7552], ["N", 0.9541, 0.726, 0.9635], ["N", 0.7801, 0.299, 0.6342], ["N", 0.8739, 0.8848, 0.8571], ["N", 0.2912, 0.7732, 0.464], ["N", 0.9997, 0.1057, 0.594], ["N", 0.1718, 0.186, 0.4415], ["N", 0.669, 0.7296, 0.463], ["Si", 0.0685, 0.1748, 0.9346], ["Si", 0.2089, 0.3826, 0.7763], ["N", 0.994, 0.4277, 0.4634], ["N", 0.3252, 0.5273, 0.9621], ["Al", 0.7496, 0.1349, 0.6465], ["N", 0.7796, 0.7214, 0.7736], ["N", 0.2938, 0.5114, 0.5041], ["N", 0.6863, 0.5754, 0.6784], ["N", 0.6542, 0.1677, 0.5215], ["Si", 0.8081, 0.7644, 0.9605], ["Si", 0.3534, 0.4701, 0.6335], ["N", 0.7536, 0.731, 0.9107], ["Si", 0.4921, 0.9825, 0.8553], ["N", 0.207, 0.7906, 0.814], ["N", 0.3934, 0.7521, 0.5965], ["Al", 0.0042, 0.9875, 0.8734], ["Al", 0.0125, 0.1171, 0.7096], ["N", 0.8501, 0.2989, 0.544], ["Al", 0.9048, 0.3884, 0.9281], ["N", 0.6087, 0.1598, 0.4303], ["Al", 0.7512, 0.5691, 0.7969], ["N", 0.434, 0.2899, 0.9469], ["Si", 0.9476, 0.9446, 0.4803], ["N", 0.5002, 0.3854, 0.5566], ["N", 0.3919, 0.1438, 0.729], ["Al", 0.3089, 0.0316, 0.5699], ["Si", 0.6083, 0.9151, 0.6805], ["Si", 0.454, 0.9825, 0.9492], ["N", 0.8823, 0.0783, 0.6783], ["N", 0.8485, 0.2195, 0.4608], ["N", 0.479, 0.081, 0.8109], ["Si", 0.8772, 0.923, 0.6784], ["N", 0.1306, 0.6027, 0.437], ["N", 0.639, 0.9719, 0.8729], ["Si", 0.9795, 0.7554, 0.6216], ["Al", 0.2431, 0.9907, 0.9105], ["Si", 0.2424, 0.7826, 0.5885], ["N", 0.2647, 0.1933, 0.5866], ["N", 0.7497, 0.9849, 0.792], ["N", 0.3808, 0.2289, 0.4982], ["Si", 0.2319, 0.1572, 0.4903], ["Si", 0.3326, 0.6726, 0.5025], ["N", 0.2514, 0.0126, 0.5126], ["N", 0.0076, 0.1086, 0.8308], ["N", 0.4629, 0.8496, 0.8281], ["Si", 0.1366, 0.7509, 0.8621], ["Al", 0.3884, 0.3875, 0.4742], ["Si", 0.9475, 0.378, 0.7523], ["Al", 0.6629, 0.8778, 0.918], ["N", 0.6837, 0.674, 0.9851], ["Si", 0.469, 0.5108, 0.776], ["N", 0.3143, 0.3543, 0.6632], ["Al", 0.1097, 0.2195, 0.5658], ["N", 0.1118, 0.2374, 0.5126], ["N", 0.2128, 0.2324, 0.7917], ["N", 0.7675, 0.9174, 0.9608], ["N", 0.7421, 0.8493, 0.6593], ["N", 0.1303, 0.8874, 0.8872], ["N", 0.2423, 0.7566, 0.5362], ["N", 0.1649, 0.1087, 0.679], ["N", 0.4121, 0.0351, 0.8974], ["Si", 0.8995, 0.0061, 0.5701], ["Al", 0.606, 0.8651, 0.4868], ["Al", 0.8913, 0.4545, 0.5138], ["N", 0.5804, 0.9006, 0.7388], ["Al", 0.8172, 0.1377, 0.7813], ["N", 0.2152, 0.9291, 0.6012], ["Si", 0.4858, 0.7152, 0.6338], ["N", 0.8619, 0.8843, 0.4389], ["Si", 0.7269, 0.8697, 0.76], ["Al", 0.5282, 0.1408, 0.4819], ["N", 0.1286, 0.0165, 0.7555], ["Si", 0.9241, 0.5089, 0.8468], ["Al", 0.4114, 0.2371, 0.5579], ["N", 0.5651, 0.082, 0.9747], ["Si", 0.9181, 0.207, 0.8627], ["N", 0.7822, 0.4784, 0.9462], ["Si", 0.8549, 0.7314, 0.8697], ["Si", 0.4102, 0.4419, 0.9321], ["N", 0.6238, 0.8861, 0.543], ["Si", 0.6178, 0.0483, 0.5579], ["N", 0.8834, 0.6424, 0.6344], ["N", 0.3161, 0.8904, 0.7418], ["Si", 0.4767, 0.4378, 0.8596], ["N", 0.3307, 0.4033, 0.8841], ["N", 0.0139, 0.3092, 0.9571], ["N", 0.1016, 0.1153, 0.984], ["N", 0.0939, 0.4301, 0.7431], ["Al", 0.765, 0.4213, 0.671], ["Al", 0.399, 0.3137, 0.7102], ["N", 0.11, 0.6916, 0.5994], ["Al", 0.0975, 0.0019, 0.6322], ["N", 0.6297, 0.716, 0.6074], ["Al", 0.0726, 0.5701, 0.7788], ["Al", 0.6197, 0.5818, 0.4865], ["N", 0.4768, 0.6386, 0.525], ["N", 0.6254, 0.4701, 0.7796], ["N", 0.0263, 0.5551, 0.5349]]}, "definitions": "The barrier for holes is the channel's valence edge less the insulator's, and that for electrons is the insulator's conduction edge less the channel's. By our own rule, the glass's valence edge passes over one filled level for every 20 anions, which in oxides usually puts it 0.2 to 0.7 eV under the highest, and with nitrogen can put it further. Its conduction edge passes over up to as many empty levels that are spread over fewer than ten atoms.", "notes_on_the_results": {"why_null": "Most of this design's stacks have no gap, so charge can cross their interfaces and pin the line-up. The mean barriers are left null, as are those of each stack with no gap."}, "run_times": ["r²SCAN and HSE06 on the channel's crystal in our DFT code (8 atoms): 26 s on 16 vCPUs (Intel Xeon).", "melt, quench and vibrations of the glass with PET-MAD, 6 runs (130 atoms): 1,259 to 3,785 s each on 4 vCPUs (AMD EPYC, Intel Xeon).", "r²SCAN relaxation of the glass in our DFT code, 5 runs (130 atoms): 117 to 394 s each on 16 vCPUs (AMD EPYC, Intel Xeon).", "levels of the glass in our DFT code, once with HSE06 and twice with dielectric-dependent PBE0, 5 runs (130 atoms): 137 to 277 s each on 16 vCPUs (AMD EPYC, Intel Xeon).", "r²SCAN relaxation of the glass in our DFT code, with no result: 255 s on 16 vCPUs (Intel Xeon).", "melt and quench of the insulator on the channel with PET-MAD, 10 runs (259 atoms): 1,031 to 1,644 s each on 16 vCPUs (AMD EPYC, Intel Xeon).", "r²SCAN relaxation of the stack in our DFT code, 10 runs (259 atoms): 80 to 393 s each on 16 vCPUs (AMD EPYC)."]}